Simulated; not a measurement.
{"formula": "In0.75Al1.25O3", "space_group": "R-3c", "property": "random alloy", "of": {"alloy": "(In1-xAlx)2O3", "x": 0.625}, "method": {"name": "r²SCAN on a special quasirandom cell of 120 atoms, at 0 K and without the entropy of mixing; the gap is HSE06's without spin–orbit coupling, self-consistent on one k-point, plus what a dense mesh adds in the end members, and with degenerate band edges averaged", "program": "The DFT code, and icet 4.0 for the arrangement", "known_error": "In our tests on crystals other than halides to which it gave 4 to 6 eV, HSE06 missed 14 measured band gaps by 0.4 eV on average, nearly always too narrow, and 28 edges of absorption by as much, either way."}, "notes": ["The distances are means over each shared site's 6 nearest atoms.", "The formation energy is relative to tetragonal In, fcc Al and O₂ molecules.", "Coordinates of k are in the reciprocal axes of the conventional cell."], "caution": "Some of these results are doubtful; see the notes after them.", "structure": {"cell": {"a": 5.056, "c": 13.613}, "sites": [[{"In": 0.375, "Al": 0.625}, "12c", 0, 0, 0.1442], ["O", "18e", 0.3025, 0, 0.25]], "relaxed_in": "r²SCAN", "starting_structure": "one between the relaxed In2O3 and Al2O3, both begun in the structure of In2O3, which is a measured one from the Crystallography Open Database"}, "values": {"band_gap_eV": 4.63, "band_gap_with_spin_orbit_eV": 4.63, "gap_type": null, "bowing_at_this_x_eV": null, "end_members_gaps_in_this_structure_eV": {"In2O3": 2.74, "Al2O3": 8.1}, "mixing_energy_meV_per_atom": 99.9, "interaction_parameter_eV_per_shared_site": 1.066, "formation_energy_eV_per_atom": -2.654, "density_g_per_cm3": 5.55, "volume_Å3_per_atom": 10.04, "volume_above_vegards_law_percent": 0.9, "mean_nearest_neighbour_distances_Å": {"In–O": 2.15, "Al–O": 1.96}}, "ground_state": {"method": "r²SCAN", "program": "dft", "energy_above_hull_meV_per_atom": 108}, "notes_on_the_results": {"notes": ["The valence top has only 27% of its weight near k = (0.29, 0.01, 0.36), unlike an end member's, so the gap counts as neither direct nor indirect. It may be narrower in a larger cell.", "The bowing has no value, since a band edge is unlike the end members'. Taken as they stand, the gaps would give 6.75 eV.", "That figure is of the gap from near k = (0.29, 0.01, 0.36) to Γ, which is 2.74 eV in In2O3 and 8.30 in Al2O3.", "Among measured and predicted phases the hull is of Al2O3 (R-3c) and In2O3 (Ia-3), and lies 8 meV per atom below the end members in this structure, from which the mixing energy is taken.", "The structure is the supercell's average, in In2O3's symmetry, and the atoms lie up to 0.34 Å from its sites. A learned potential took the relaxation's first steps, and DFT finished it."]}, "run_times": {"this_property": ["r²SCAN single point, 2 runs (10 atoms): 4 s (7×7×7 k-mesh) and 5 s (4×4×4 k-mesh, spin-polarised) on 4 vCPUs (AMD EPYC).", "r²SCAN relaxation (10 atoms, 4×4×4 k-mesh, 4 steps): 4 s on 4 vCPUs (AMD EPYC).", "r²SCAN single point with band energies, 3 runs (10 atoms, 4×4×4 k-mesh): from 4 s (bands at 21 k-points) to 7 s (bands at 19 k-points) on 4 vCPUs (AMD EPYC), summing to 16 s.", "The learned potential PET-MAD, first guess at the structure, which DFT may not use (10 atoms): 11 s on 4 vCPUs (Intel Xeon).", "r²SCAN single point, 4 runs (10 atoms): from 6 s (100 k-points, spin-polarised) to 10 s (96 k-points) on 4 vCPUs (Intel Xeon), summing to 31 s.", "r²SCAN relaxation (10 atoms, 100 k-points, 5 steps): 8 s on 4 vCPUs (Intel Xeon).", "r²SCAN relaxation (120 atoms, 2×2×2 k-mesh, 4 steps): 82 s on 16 vCPUs (Intel Xeon).", "r²SCAN single point with band energies, 4 runs (10 atoms): from 4 s (12 k-points, bands at 3 k-points) to 8 s (100 k-points, bands at 101 k-points) on 4 vCPUs (Intel Xeon), summing to 22 s.", "r²SCAN single point with band energies (120 atoms, 1 k-point, bands at 10 k-points): 58 s on 16 vCPUs (Intel Xeon).", "The learned potential PET-MAD, relaxations of the shaken end members, with the choice of their supercell (120 atoms): 38 s on 4 vCPUs (Intel Xeon).", "HSE06 single point with band energies, 4 runs (10 atoms, bands at 3 k-points): from 10 s (4×4×4 k-mesh) to 25 s (12 k-points) on 16 vCPUs (Intel Xeon), summing to 67 s.", "icet and the learned potential PET-MAD, search for a special quasirandom structure, and its relaxation to start DFT from (120 atoms): 80 s on 4 vCPUs (AMD EPYC).", "r²SCAN+SOC single point with band energies, 2 runs (10 atoms, 12 k-points, bands at 3 k-points): 7 to 12 s each on 4 vCPUs (Intel Xeon).", "HSE06 single point with unfolded bands (120 atoms, 1 k-point, bands at 3 k-points): 18 min on 16 vCPUs (Intel Xeon).", "Together these used 6.0 vCPU-hours.", "Its runs, timed or not, include those on its pure end members."]}}